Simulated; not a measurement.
{"formula": "Sc4Co", "space_group": "I4_1/amd", "property": "optical response and colour of a metal", "method": {"name": "r²SCAN", "program": "dft", "known_error": "In our tests on 21 metals, its reflectance near 633 nm missed the measured one by 4 percentage points in the median, but by 19 to 28 in copper, TiN and AuAl₂, and in an earlier test by 38 in VN."}, "notes": ["The spectrum is that of independent particles, without local fields or spin–orbit coupling. The free electrons' damping isn't calculated, but taken as 0.1 eV. The transitions between bands are smeared by 0.1 eV, and their lifetimes, which would smooth peaks and dips, are left out.", "A reflectance is a flat surface's at normal incidence, and the colour is that of its mirror reflection in daylight. They and ε are means over polarisations. The film is free-standing and has that mean ε, and the sunlight is AM1.5G. The sphere is far smaller than the wavelength, and a value for a range is a mean over photon energy. The dip is the lowest clear local minimum from 390 to 750 nm, and its place is only rough.", "These are the figures of the magnetic order that is given, and can change much with that order. The plasma energy and colour can be far off if the moments are false.", "The lowest plasmon is taken as the first energy at which ε₁ rises through zero with an ε₂ under 2, or under 5 if that zero is sharp. The strongest peak of energy loss can lie far higher. Over 8 eV ε₁ often grazes zero, so the plasmon can be many eV wide, and another zero could have counted. Its energy hasn't been tested against measurement.", "The remaining notes are on the crystal's structure and ground state.", "Another structure of this formula, one from Alexandria in space group I4/m, lies 44 meV per atom below the crystal.", "r²SCAN puts the magnetic metals Cr, Fe and Co too low in energy beside many of their compounds, so one that has been made can seem unstable, most of all where that element is among its competing phases."], "caution": "The crystal's structure or ground state is in some doubt; see the notes after the results.", "structure": {"origin_choice": 2, "cell": {"a": 7.677, "c": 7.505}, "sites": [["Sc", "16h", 0, 0.0497, 0.207], ["Co", "4a", 0, 0.75, 0.125]], "relaxed_in": "r²SCAN", "starting_structure": "a calculated one from the Alexandria database"}, "values": {"unscreened_plasma_energy_of_free_electrons_eV": 2.05, "polarisation_of_plasmon_and_onset": "none, as they are those of the mean ε", "lowest_plasmon_eV": 12.65, "interband_onset_eV": null, "reflectance_percent": {"450 nm": 50, "550 nm": 51, "633 nm": 50, "650 nm": 49}, "permittivity_at_633_nm": {"ε1": 2.5, "ε2": 18}, "dip_in_reflectance": {"wavelength_nm": 670, "reflectance_percent": 49}, "interband_ε2": {"0.5 eV": 58, "0.75 eV": 36, "1 eV": 28, "1.25 eV": 27, "1.5 eV": 21, "2 eV": 18, "3 eV": 14, "5 eV": 5.2}, "colour_CIELAB": {"L*": 76, "a*": 0, "b*": 1, "C*": 1}, "sunlight_absorbed_by_an_opaque_piece_percent": 46, "daylight_through_a_10_nm_film_percent": 26, "width_of_hyperbolic_range_eV": 0.0, "absorption_of_a_small_sphere_in_water_um2_per_um3": {"400 to 700 nm": 16, "700 to 1350 nm": 5.9}, "mean_interband_ε2_from_800_to_2500_nm": 32}, "ground_state": {"method": "r²SCAN", "program": "dft", "energy_above_hull_meV_per_atom": 59, "magnetic_order": "ferromagnetic", "kind_of_order_is_decided_in_this_method": false}, "notes_on_the_results": {"notes": ["The free electrons' plasma energy is 2.05 eV (2.1 across c and 2.0 along c). The mean ε₁ first rises through zero at 0.80 eV, but with an ε₂ of 34 that is too damped to count as a plasmon. The lowest zero that is sharp, or has little loss, is the plasmon at 12.65 eV.", "The mean ε₂ of the transitions between bands is already over 1 at 0.3 eV, the lowest energy that is looked at, so no onset is given. A clear window, in which it stays under 1 just above the plasmon, is looked for only where the plasmon lies under 5 eV.", "At 633 nm, depending on the polarisation, it reflects 48% across c and 54% along c, a contrast of 5 points by the unrounded values.", "The absorption of a small sphere of it in water has no strong, clear peak between 0.5 and 5 eV, but rises to 93 μm² per μm³ by 5 eV. The sphere's plasmon needs ε₁ near −3.5 and a small ε₂.", "From 1.18 eV to 1.75 eV, ε₁ is negative for one polarisation and positive for another, and that is the widest of several such stretches. But to count as hyperbolic it has to be larger in size than ε₂ in both, and no such range is 0.05 eV wide. Within that stretch it comes nearest at 1.48 eV, where ε is −5.5 + 23i across c and 6.5 + 20i along c.", "The remaining notes are on the crystal's structure and ground state.", "The magnetic order is undecided, since a rougher run with opposed spins, which are slight within the atomic spheres, ended near or below parallel spins and wasn't followed up. DFT often gives a metal weak moments that the real one lacks, so this one's may not be real."]}, "run_times": {"this_property": ["r²SCAN single point with independent-particle optics (10 atoms, 8×8×8 k-mesh, 177 bands, k·p interpolation between the k-points, spin-polarised): 2.4 min on 16 vCPUs (Intel Xeon)."]}}